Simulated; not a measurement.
{"formula": "Ba3Au3In8", "space_group": "C2/m", "property": "Bader charges", "method": {"name": "r²SCAN, with Bader's analysis of the density", "program": "our DFT code", "known_error": "In our tests on over 100 crystals, our DFT code's and VASP's mean charges of an element differed by 0.01 e in the median, and by about 0.3 e at most, in perchlorates, where our DFT code's match a calculation with all the electrons."}, "notes": ["Sites are numbered by element in the order of the structure's list, and are given only where an element's atoms differ by 0.05 e or more.", "A Bader charge is not an oxidation state: in a salt it's usually smaller, and in an alloy it also counts how the atoms share the space.", "Our own script averages the atoms' charges, and gives any maximum of the density on a bond between two like atoms of a non-metal or metalloid to those atoms.", "Electrons between the atoms, as in an electride, count as an atom's unless the density has a maximum there.", "The values leave out spin–orbit coupling."], "values": {"mean_charges_e": {"Ba": 1.2, "Au": -1.1, "In": -0.04}, "charges_of_unlike_sites_e": {"Ba1": 1.26, "Ba2": 1.17, "Au1": -1.01, "Au2": -1.14, "In1": -0.23, "In2": 0.18, "In3": -0.28, "In4": 0.18}, "mean_basin_volumes_Å3": {"Ba": 26.9, "Au": 29.6, "In": 26.4}}, "structure": {"cell": {"a": 17.929, "b": 5.052, "c": 10.12, "beta": 123.86}, "sites": [["Ba", "2a", 0, 0, 0], ["Ba", "4i", 0.2879, 0, 0.2884], ["Au", "2c", 0, 0, 0.5], ["Au", "4i", 0.3491, 0, 0.998], ["In", "4i", 0.1386, 0, 0.4317], ["In", "4i", 0.1499, 0, 0.8672], ["In", "4i", 0.3443, 0, 0.7145], ["In", "4i", 0.4954, 0, 0.3228]], "relaxed_in": "r²SCAN", "starting_structure": "a calculated one from the Alexandria database"}, "ground_state": {"method": "r²SCAN", "program": "our DFT code", "energy_above_hull_meV_per_atom": 90, "magnetic_order": "none"}, "run_times": {"this_property": ["Our DFT code, r²SCAN single point with Bader charges (14 atoms, 240 k-points): 41 s on 16 vCPUs (Intel Xeon)."]}}